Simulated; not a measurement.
{"material": "amorphous SiO₂/largely crystalline HfO₂ with an oxide layer of 75% Nd and 25% Sr", "family": "dipole layers between amorphous silica and largely crystalline hafnia", "design": {"dopant": "Nd", "codopant": "Sr", "share": 25}, "added_cations_1e14_per_cm2": {"Nd": 5.44, "Sr": 1.81}, "method": "Learned potentials made this structure. NEP89 quenched the two films, and PET-MAD relaxed them, and then, with every mass set to 25 u, melted the middle of the stack at 5000 K, held it at 3200 K for 4.5 ps, cooled it to 1400 K in 9 ps and then to 100 K, and relaxed it. r²SCAN in our DFT code at 500 eV (PAW, Γ point, dipole correction) then relaxed it for up to 12 steps, towards 0.12 eV/Å. Atoms tagged 0 stayed where the potentials put them, and those tagged 2 moved as one body. The undoped stacks' and crystalline oxides' values were calculated beforehand in our DFT code, with the same PAW files. A threshold shift is the vacuum step of a blank, which is the same stack with a layer of HfO₂, less this stack's. The learned potential is poor for open 4f shells, so it melted La in place of Nd, and only the DFT relaxation tells the two apart. There Nd is trivalent, with its 4f electrons held in the core, so their levels are left out of the gap.", "check_against_measurements": "This method missed its check: for six elements, differences between mean shifts were 0.32 V off, where 0.25 was allowed and predicting no change gives 0.44. That supports a large change's direction, and not its size. The other quantities are unchecked. No measured shift was compared for Nd. Measured with Sr alone, in other stacks: the most negative of five caps of unknown dose (Kirsch et al., Applied Physics Letters, 2008), whose shifts were 0.25 to 0.6 V in size (Sivasubramani et al., VLSI Symposium 2007).", "limits": "There is no silicon channel, gate metal or fixed charge, and the layer was put at the interface by hand. The potentials have no explicit long-range electrostatics. PET-MAD's energies favour large dipoles more than r²SCAN's do, so it probably exaggerates differences between layers. The slab's free faces can set its gap. The melt's height is fixed by an assumed volume for each oxide, which the added thickness mostly repeats.", "note": "This is one small glass. Its step scatters from glass to glass by 0.6 to 1.2 V, depending on the layer, so only the mean of many is a prediction. A state's shares are as our DFT code divides it among the atoms, and another division would give other shares.", "caution": "Some of these results are doubtful; see the notes after them.", "zero_of_the_shifts": "The blank only adds HfO₂ to HfO₂, which should shift nothing, yet its vacuum step lies 0.26 ± 0.05 V from that of the stack with no layer, for an unknown cause. So the zero of these shifts is unsure by about that much, and those from the blank were mostly more negative than the measured ones.", "threshold_shift_of_all_cells_V": {"mean": -0.916, "standard_error": 0.079, "cells": 127, "mean_from_the_stack_with_no_layer": -0.652}, "r2SCAN": {"vacuum_step_hafnia_less_silica_eV": -1.608, "slab_gap_eV": 3.684, "highest_filled_state_shares": {"O": 0.95, "Si": 0.03, "Hf": 0.0, "Nd": 0.02, "Sr": 0.0}, "lowest_empty_state_shares": {"O": 0.43, "Si": 0.0, "Hf": 0.35, "Nd": 0.2, "Sr": 0.0}, "threshold_shift_V": -0.094, "largest_force_left_eV_per_angstrom": 0.502, "dopants": {"Nd": {"effective_coordination_number": 5.2, "oxygen_bond_angstrom": 2.363, "share_of_its_oxygens_on_Si": 0.67, "share_of_its_oxygens_on_Hf": 0.41}, "Sr": {"effective_coordination_number": 6.78, "oxygen_bond_angstrom": 2.59, "share_of_its_oxygens_on_Si": 0.4, "share_of_its_oxygens_on_Hf": 0.6}}, "Si_O_Si_bridges": 39, "oxygens_on_one_Si": 18, "O_O_bonds": 0}, "structure_from_the_learned_potentials": {"cell_angstrom": [10.5, 10.5, 29.0], "elements": "O O O O O Si Si Si Si O Si Si O O O O O O O O Si Si O O Si Si O O O O Si O O Si Si O O Si O O Si Si Si Si O Si O O O O O O Si Si O O O Si O O O O O Si O O O O O Si O O Hf O Hf Hf Hf Hf O O O O O O O O O O O Hf O O O O O O O O O O O O O O Hf Hf Hf O O O O O Hf Hf Hf O O O O O Hf Hf Hf Hf Hf Hf O Hf O Hf Hf O O O O O Hf Hf O O Hf O O O Nd O Nd O O Nd Sr O O Nd O Nd O O Nd O Sr O O", "tags": "0110100111100100111001010110001111000011111110111000011100000000001110012211112111212112212221211212122112122121212112121221222211221111212221121111111111111111111", "positions_angstrom": [[1.5, 6.109, 8.432], [0.308, 1.36, 11.715], [10.418, 7.861, 9.839], [9.453, 1.032, 5.105], [0.845, 6.825, 15.381], [4.208, 8.184, 6.11], [9.647, 2.476, 5.9], [0.559, 2.678, 14.703], [0.341, 8.579, 11.236], [3.852, 9.468, 10.377], [6.854, 4.2, 9.318], [3.072, 6.487, 8.299], [7.533, 4.379, 7.801], [9.804, 5.584, 11.878], [8.498, 3.562, 5.487], [2.8, 2.696, 7.424], [2.927, 1.057, 12.173], [2.118, 1.53, 9.672], [3.146, 2.025, 15.795], [9.347, 2.106, 7.463], [7.524, 4.675, 6.215], [9.395, 4.764, 10.571], [7.769, 8.031, 7.544], [5.541, 6.836, 11.539], [6.704, 9.218, 7.574], [0.081, 6.722, 8.722], [7.756, 4.957, 10.487], [3.265, 4.152, 5.34], [8.193, 6.123, 5.83], [9.105, 8.671, 5.304], [1.764, 0.85, 11.104], [8.089, 7.624, 14.136], [9.314, 0.658, 9.598], [6.665, 1.84, 11.148], [9.963, 10.041, 5.616], [0.976, 9.902, 5.097], [5.645, 8.907, 6.389], [2.952, 1.328, 8.289], [6.009, 0.416, 10.767], [9.467, 2.579, 14.503], [4.581, 5.717, 10.833], [2.453, 0.603, 15.461], [9.505, 1.699, 10.825], [7.456, 6.53, 15.099], [9.767, 5.431, 9.164], [2.338, 2.895, 5.868], [8.184, 1.511, 11.762], [3.562, 6.552, 9.845], [5.408, 4.772, 9.732], [3.351, 7.867, 7.463], [0.69, 3.065, 5.735], [9.98, 10.101, 7.239], [4.397, 5.188, 5.978], [5.028, 10.21, 9.672], [5.972, 9.085, 8.988], [1.506, 3.39, 13.593], [5.934, 4.643, 5.775], [2.359, 10.478, 5.712], [3.961, 5.355, 7.546], [3.424, 9.337, 5.29], [2.252, 0.192, 7.344], [2.692, 1.472, 5.118], [4.458, 0.77, 8.552], [8.807, 7.499, 6.437], [10.143, 7.243, 7.3], [4.354, 6.725, 5.363], [9.469, 8.939, 11.995], [9.745, 3.218, 10.395], [6.926, 2.624, 9.722], [9.003, 0.622, 8.02], [7.481, 0.161, 7.59], [3.242, 10.015, 14.562], [4.049, 4.976, 23.474], [5.199, 3.225, 23.899], [7.329, 6.834, 18.056], [10.316, 6.659, 17.02], [2.487, 6.518, 19.032], [2.406, 0.397, 18.7], [10.449, 3.234, 23.903], [1.08, 10.427, 20.157], [3.656, 2.002, 18.55], [0.976, 6.591, 20.335], [2.757, 3.232, 23.85], [1.062, 1.852, 18.235], [5.519, 4.976, 22.085], [0.988, 3.292, 20.352], [6.51, 6.705, 20.053], [5.518, 8.478, 22.082], [10.445, 10.233, 23.898], [7.761, 10.121, 17.72], [8.003, 10.232, 23.848], [8.045, 8.481, 21.891], [5.52, 1.479, 22.08], [9.194, 3.266, 19.099], [2.754, 10.229, 23.845], [8.849, 8.225, 17.408], [6.186, 3.18, 15.85], [2.798, 1.484, 21.89], [0.96, 5.133, 18.13], [2.796, 8.483, 21.886], [8.259, 0.468, 16.054], [5.196, 10.228, 23.895], [5.194, 6.726, 23.898], [0.79, 3.45, 16.117], [5.167, 5.042, 19.823], [1.384, 10.234, 22.372], [5.395, 1.347, 19.629], [8.047, 4.98, 21.893], [10.445, 6.73, 23.899], [1.365, 7.688, 12.114], [8.002, 6.734, 23.848], [6.392, 10.171, 20.317], [6.637, 3.228, 22.373], [10.279, 1.685, 19.781], [1.387, 3.234, 22.374], [9.121, 0.227, 18.984], [4.041, 6.704, 20.377], [8.049, 1.484, 21.892], [4.009, 10.202, 19.672], [8.006, 3.232, 23.85], [5.451, 4.915, 16.034], [4.046, 8.477, 23.471], [9.297, 8.481, 23.476], [10.266, 4.832, 19.852], [6.633, 6.728, 22.374], [9.3, 4.98, 23.477], [2.752, 6.733, 23.841], [4.052, 1.478, 23.474], [3.345, 7.103, 13.991], [2.454, 3.408, 17.315], [6.635, 10.229, 22.373], [0.268, 8.483, 22.086], [3.471, 4.734, 18.727], [6.14, 5.104, 17.995], [6.408, 8.628, 18.271], [1.187, 7.78, 17.952], [9.3, 1.483, 23.477], [5.058, 8.472, 19.807], [0.27, 1.487, 22.087], [2.798, 4.978, 21.888], [1.382, 6.732, 22.37], [2.235, 10.215, 16.833], [1.0, 1.028, 14.797], [0.268, 4.982, 22.084], [7.806, 7.115, 11.921], [1.354, 9.798, 10.887], [2.947, 7.991, 15.983], [6.589, 5.398, 14.329], [9.086, 6.196, 18.91], [3.487, 8.804, 12.422], [9.236, 0.145, 13.859], [6.58, 1.239, 18.087], [3.83, 7.834, 18.195], [1.532, 5.768, 13.342], [3.708, 4.85, 11.915], [3.894, 2.888, 13.291], [8.491, 5.81, 16.219], [5.825, 2.591, 12.246], [8.25, 2.788, 16.577], [6.286, 6.99, 16.192], [9.913, 8.535, 19.824], [3.493, 4.687, 16.026], [5.934, 3.223, 20.255]]}, "structure_after_r2SCAN": {"cell_angstrom": [10.5, 10.5, 29.0], "elements": "O O O O O Si Si Si Si O Si Si O O O O O O O O Si Si O O Si Si O O O O Si O O Si Si O O Si O O Si Si Si Si O Si O O O O O O Si Si O O O Si O O O O O Si O O O O O Si O O Hf O Hf Hf Hf Hf O O O O O O O O O O O Hf O O O O O O O O O O O O O O Hf Hf Hf O O O O O Hf Hf Hf O O O O O Hf Hf Hf Hf Hf Hf O Hf O Hf Hf O O O O O Hf Hf O O Hf O O O Nd O Nd O O Nd Sr O O Nd O Nd O O Nd O Sr O O", "tags": "0110100111100100111001010110001111000011111110111000011100000000001110012211112111212112212221211212122112122121212112121221222211221111212221121111111111111111111", "positions_angstrom": [[1.5, 6.109, 8.432], [0.353, 1.434, 11.641], [10.773, 8.273, 9.591], [9.453, 1.032, 5.105], [0.831, 6.671, 15.245], [4.208, 8.184, 6.11], [9.647, 2.476, 5.9], [0.692, 2.419, 14.632], [0.383, 8.479, 11.2], [3.84, 9.608, 10.458], [6.856, 4.165, 9.293], [3.072, 6.487, 8.299], [7.533, 4.379, 7.801], [9.666, 5.358, 12.067], [8.498, 3.562, 5.487], [2.8, 2.696, 7.424], [2.99, 1.252, 12.205], [2.097, 1.35, 9.678], [3.424, 1.613, 15.365], [9.347, 2.106, 7.463], [7.524, 4.675, 6.215], [9.364, 4.775, 10.613], [7.769, 8.031, 7.544], [5.484, 6.712, 11.538], [6.704, 9.218, 7.574], [0.175, 6.921, 8.746], [7.731, 4.931, 10.465], [3.265, 4.152, 5.34], [8.193, 6.123, 5.83], [9.105, 8.671, 5.304], [1.838, 0.815, 11.208], [8.063, 7.902, 14.222], [9.337, 0.663, 9.59], [6.718, 1.87, 11.134], [9.963, 10.041, 5.616], [0.976, 9.902, 5.097], [5.645, 8.907, 6.389], [2.952, 1.328, 8.289], [6.08, 0.438, 10.761], [9.595, 2.349, 14.554], [4.555, 5.606, 10.766], [2.58, 0.263, 15.055], [9.559, 1.762, 10.763], [7.492, 6.697, 15.079], [9.772, 5.843, 9.488], [2.338, 2.895, 5.868], [8.252, 1.593, 11.729], [3.595, 6.582, 9.838], [5.388, 4.71, 9.666], [3.351, 7.867, 7.463], [0.69, 3.065, 5.735], [9.98, 10.101, 7.239], [4.397, 5.188, 5.978], [5.044, 10.253, 9.705], [5.932, 9.108, 8.976], [1.516, 3.311, 13.566], [5.934, 4.643, 5.775], [2.359, 10.478, 5.712], [3.961, 5.355, 7.546], [3.424, 9.337, 5.29], [2.252, 0.192, 7.344], [2.692, 1.472, 5.118], [4.458, 0.77, 8.552], [8.807, 7.499, 6.437], [10.143, 7.243, 7.3], [4.354, 6.725, 5.363], [9.446, 8.608, 11.89], [9.771, 3.272, 10.201], [6.948, 2.598, 9.67], [9.003, 0.622, 8.02], [7.481, 0.161, 7.59], [3.198, 9.553, 14.178], [4.375, 4.754, 23.296], [5.525, 3.003, 23.721], [7.409, 6.656, 18.006], [10.362, 6.473, 16.932], [2.58, 6.345, 18.756], [2.769, -0.182, 18.462], [10.775, 3.013, 23.725], [1.43, 10.106, 19.998], [4.025, 1.522, 18.195], [1.241, 6.365, 20.159], [3.083, 3.011, 23.672], [1.51, 1.423, 18.096], [5.846, 4.755, 21.907], [1.271, 3.095, 20.168], [6.651, 6.462, 19.96], [5.845, 8.256, 21.905], [10.772, 10.012, 23.72], [7.906, 9.911, 17.797], [8.33, 10.01, 23.67], [8.372, 8.26, 21.713], [5.846, 1.258, 21.902], [9.535, 2.957, 18.876], [3.08, 10.008, 23.668], [8.92, 8.05, 17.493], [6.622, 3.108, 15.641], [3.124, 1.263, 21.713], [1.004, 5.037, 17.944], [3.123, 8.262, 21.708], [8.45, 0.175, 16.098], [5.522, 10.007, 23.718], [5.52, 6.505, 23.72], [1.115, 3.012, 16.099], [5.267, 4.805, 19.636], [1.711, 10.013, 22.195], [5.635, 1.153, 19.508], [8.374, 4.759, 21.715], [10.771, 6.509, 23.721], [1.34, 7.298, 11.785], [8.329, 6.513, 23.671], [6.736, 9.976, 20.106], [6.964, 3.007, 22.195], [10.731, 1.389, 19.578], [1.714, 3.013, 22.197], [9.409, 0.03, 18.911], [4.161, 6.491, 20.034], [8.375, 1.262, 21.714], [4.275, 10.08, 19.777], [8.332, 3.01, 23.672], [5.764, 4.744, 15.813], [4.373, 8.256, 23.293], [9.623, 8.26, 23.298], [10.459, 4.563, 19.658], [6.96, 6.506, 22.196], [9.626, 4.759, 23.299], [3.079, 6.512, 23.664], [4.378, 1.256, 23.296], [3.295, 6.705, 13.907], [2.892, 2.89, 17.037], [6.962, 10.008, 22.195], [0.595, 8.262, 21.908], [3.581, 4.487, 18.439], [6.243, 4.917, 17.844], [6.423, 8.425, 18.176], [1.253, 7.638, 17.753], [9.627, 1.262, 23.3], [5.168, 8.309, 19.741], [0.596, 1.265, 21.909], [3.124, 4.757, 21.711], [1.709, 6.511, 22.192], [2.406, 9.971, 16.481], [1.116, 0.781, 14.524], [0.595, 4.761, 21.906], [7.736, 6.841, 12.143], [1.425, 9.736, 11.48], [2.903, 7.793, 15.759], [6.814, 5.588, 14.097], [9.18, 5.917, 18.81], [3.464, 8.252, 12.144], [9.193, -0.076, 13.768], [6.879, 1.16, 18.012], [3.664, 8.122, 18.222], [1.386, 5.575, 13.255], [3.602, 4.768, 11.769], [3.933, 2.945, 13.239], [8.501, 5.859, 16.115], [5.891, 2.663, 12.209], [8.483, 2.408, 16.624], [6.259, 6.9, 16.143], [10.152, 8.329, 19.703], [3.891, 4.166, 15.702], [6.097, 3.035, 20.107]]}, "notes_on_the_results": {"known_limit": "Where our DFT code holds a lanthanide's 4f shell in the core, it uses pslibrary's PAW files with an added f projector. That projector was set by agreement with VASP, so a repeat in VASP isn't wholly independent. "}, "run_times": ["melt and quench of 2 cells with the learned potential PET-MAD, 64 runs (163 atoms): 2,033 to 6,012 s each on 4 vCPUs (AMD EPYC, Intel Xeon).", "r²SCAN relaxation in our DFT code, 127 runs (163 atoms): 137 to 803 s each on 16 vCPUs (AMD EPYC, Intel Xeon).", "HSE06 single point in our DFT code, 4 runs (163 atoms): 498 to 912 s each on 16 vCPUs (AMD EPYC, Intel Xeon)."]}